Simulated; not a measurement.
{"formula": "KCO", "space_group": "I4/mmm", "property": "refractive index and optical absorption", "method": {"name": "r²SCAN by independent particles, moved to HSE06's gap, without excitons, local fields, phonons or spin–orbit coupling", "program": "dft", "known_error": "In our tests on 54 crystals with direct gaps over 1.2 eV, it missed the refractive index measured below the gap by 3% on average, while Abbe numbers were about a quarter too high, and absorption near the edge was often only half the measured."}, "notes": ["Local fields, which are strong in a molecule or a molecular ion, would lower the index most along its bonds, and can halve the birefringence, though they hardly changed a carbonate's.", "The onsets share the error of HSE06's gap. In our tests on 150 semiconductors to which it gave 1 to 4 eV, HSE06 missed the measured gap by 0.3 eV on average, and was up to about 1 eV too narrow in ionic ones.", "The remaining notes are on the crystal's structure and ground state.", "The gap in r²SCAN is typically 20 to 30% too narrow, by our tests."], "values": {"refractive_index_at_long_wavelengths": 1.69, "electronic_permittivity": 2.86, "refractive_index_at_589_nm": 1.72, "refractive_index_at_589_nm_by_polarisation": {"across c": 1.57, "along c": 1.99}, "birefringence_at_long_wavelengths": 0.394, "birefringence_at_589_nm": 0.422, "abbe_number": 31, "onset_of_direct_absorption_at_1_per_μm_eV": 4.12, "onset_above_band_gap_eV": 0.51, "onset_of_direct_absorption_at_10_per_μm_eV": 5.99, "direct_absorption_at_589_nm_per_μm": 0, "efficiency_of_an_ideal_solar_cell_0.5_μm_thick_by_direct_absorption_percent": 0.3}, "structure": {"cell": {"a": 3.914, "c": 12.677}, "sites": [["K", "4e", 0, 0, 0.1416], ["C", "4e", 0, 0, 0.4515], ["O", "4e", 0, 0, 0.3492]], "relaxed_in": "r²SCAN", "starting_structure": "a calculated one from the Materials Cloud three-dimensional crystals database, as copied in the data set Massive Atomic Diversity"}, "ground_state": {"method": "r²SCAN", "program": "dft", "energy_above_hull_meV_per_atom": 357, "magnetic_order": "none"}, "notes_on_the_results": {"notes": ["Every transition is moved up by 0.76 eV, which makes the least direct gap 3.63 eV, as in HSE06. That is also its band gap, to within 0.02 eV.", "The transition across r²SCAN's least direct gap, at Γ, is weak: its Kane energy 2|p|²/m is 0.20 eV, as a mean over polarisations (0.29 across c and 0.00 along c). That is summed over the 2 transitions within about 0.03 eV of the lowest. No transition at that point up to 3.0 eV higher has a mean Kane energy of 1 eV.", "Direct absorption that is under 1 per μm, but can still matter in a thick piece, begins at the least direct gap of 3.63 eV.", "Some polarisation reaches 1 per μm at 3.82 eV, and at 5.96 eV all of them do, a spread of 2.14 eV. By axis, it is first reached at 3.82 eV across c and 5.96 eV along c.", "Up to 11 eV, the mean ε₂, smoothed by 0.1 eV, has peaks of 3.5 at 6.6 eV and 5.2 at 7.3 eV."]}, "run_times": {"this_property": ["HSE06 single point with band energies (6 atoms, 147 k-points, bands at 3 k-points): 10 s on 16 vCPUs (AMD EPYC).", "r²SCAN single point with independent-particle optics (6 atoms, 147 k-points, 40 bands, k·p interpolation between the k-points): 18 s on 4 vCPUs (AMD EPYC).", "r²SCAN single point with independent-particle optics (6 atoms, 147 k-points, 1 k-point for the optics, 11 empty bands): 5 s on 4 vCPUs (AMD EPYC).", "Together these used 4.2 vCPU-minutes."]}}